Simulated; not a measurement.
{"formula": "NaSbS2", "space_group": "C2/c", "property": "relaxed structure and ground state", "method": {"name": "PBE", "program": "VASP 6.6.1", "in_general": "The crystal is relaxed with density functional theory in VASP, a plane-wave PAW code, using PBE, a GGA functional, with spin. DFT starts from a learned potential's guess (PET-MAD or PET-OMat) where that lies near the starting structure, and from the starting structure too where the guess goes far. A few collinear magnetic orders are tried wherever a moment survives, and the relaxation keeps the starting symmetry unless such an order lowers it. All this is at 0 K, for perfectly ordered crystals, without zero-point energy, spin–orbit coupling, a Hubbard U or long-range dispersion forces. VASP gives the energies, forces and stresses, and our own optimiser moves the atoms and the cell, with the stress corrected for the finite cutoff.", "caveats": ["It was published in P-1, but has C2/c within 0.1 Å."]}, "structure": {"cell": {"a": 8.239, "b": 8.396, "c": 6.914, "beta": 123.8}, "sites": [["Na", "4e", 0, 0.1332, 0.25], ["Sb", "4e", 0, 0.5987, 0.25], ["S", "8f", 0.2226, 0.4074, 0.2361]], "relaxed_in": "PBE", "starting_structure": "a measured one from the Crystallography Open Database", "before_relaxation": {"space_group": "P-1", "cell": {"a": 5.825, "b": 5.828, "c": 6.833, "alpha": 113.46, "beta": 113.48, "gamma": 90.07}, "sites": [["Na", "2i", 0.1338, 0.3684, 0.2495], ["Sb", "2i", 0.3972, 0.1027, 0.75], ["S", "2i", 0.1907, 0.8681, 0.2594], ["S", "2i", 0.3681, 0.6909, 0.7601]]}}, "values": {"volume_Å3_per_atom": 24.84, "density_g_per_cm3": 3.49, "formation_energy_eV_per_atom": -0.688, "band_gap_eV": 0.91, "least_direct_gap_eV": 1.02, "magnetic_order": "none"}, "measured": ["Measured at an unlisted temperature, in space group P-1: a = 5.825 Å, b = 5.828 Å, c = 6.833 Å, α = 113.46°, β = 113.48° and γ = 90.07° (Zhurnal Strukturnoi Khimii 20, 148, 1979; COD 1530128). The relaxed volume is 3.7% larger. The relaxed crystal is more symmetric than the measured one: its cell's shape differs by strains of up to 1.2%, and its atoms are displaced by up to 0.05 Å."], "notes_on_the_results": {"notes": ["Relaxed NaSbS₂: space group C2/c, 8 atoms in the primitive cell, 24.84 Å³ per atom, 3.49 g/cm³", "The crystal began in space group P-1 with 8 atoms in the primitive cell, and ended within 0.03 Å of this higher symmetry.", "Neighbours: Na has 6 S (2 at 2.93, 2 at 2.98 and 2 at 2.99 Å) [NaS₆ octahedron, angles 79 to 99°]. Sb has 4 S (2 at 2.48 and 2 at 2.79 Å, the nearest two 99° apart) [SbS₄, with angles of 87, 92, 99 and 178°]. S has 2 Sb at 2.48 and 2.79 Å and 3 Na (1 at 2.93, 1 at 2.98 and 1 at 2.99 Å). The shortest Sb–Sb distance is 3.83 Å and Na–Sb 3.91 Å.", "Formation energy: −0.688 eV per atom, from bcc Na (space group Im-3m), rhombohedral Sb (space group R-3m) and orthorhombic S₈ (space group Fddd).", "Magnetism: no moments survive from a start with parallel spins.", "Band gap (PBE): 0.91 eV, indirect, from the zone-boundary point k = (0, 1, 0) to a point near k = (0.97, 0.01, −0.55). The least direct gap is 1.02 eV, at the zone-boundary point k = (0, 1, 0). Here k is in the reciprocal axes of the conventional cell."]}, "run_times": {"this_calculation": ["VASP, PBE single point (8 atoms, 36 k-points, spin-polarised, light settings): 48 s on 16 vCPUs (AMD EPYC).", "The learned potential PET-OMat, finite-difference Hessian to precondition DFT's relaxation, 2 runs (8 atoms): 12 to 14 s each on 4 vCPUs (AMD EPYC).", "VASP, PBE relaxation, 2 runs (8 atoms, 4 steps): 1.9 min (100 k-points) and 2.1 min (4×4×4 k-mesh) on 16 vCPUs.", "VASP, PBE single point with band energies (8 atoms, 4×4×4 k-mesh, bands at 337 k-points): 2.1 min on 16 vCPUs (Intel Xeon).", "Together these used 1.9 vCPU-hours."]}}